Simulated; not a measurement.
{"formula": "CaPd2As", "space_group": "Pnma", "property": "optical response and colour of a metal", "method": {"name": "r²SCAN", "program": "dft", "known_error": "In our tests on 21 metals, its reflectance near 633 nm missed the measured one by 4 percentage points in the median, but by 19 to 28 in copper, TiN and AuAl₂, and in an earlier test by 38 in VN."}, "notes": ["The spectrum is that of independent particles, without local fields or spin–orbit coupling. The free electrons' damping isn't calculated, but taken as 0.1 eV. The transitions between bands are smeared by 0.1 eV, and their lifetimes, which would smooth peaks and dips, are left out.", "A reflectance is a flat surface's at normal incidence, and the colour is that of its mirror reflection in daylight. They and ε are means over polarisations. The film is free-standing and has that mean ε, and the sunlight is AM1.5G. The sphere is far smaller than the wavelength, and a value for a range is a mean over photon energy.", "The lowest plasmon is taken as the first energy at which ε₁ rises through zero with an ε₂ under 2, or under 5 if that zero is sharp. The strongest peak of energy loss can lie far higher. Over 8 eV ε₁ often grazes zero, so the plasmon can be many eV wide, and another zero could have counted. Its energy hasn't been tested against measurement."], "structure": {"cell": {"a": 7.512, "b": 7.07, "c": 5.58}, "sites": [["Ca", "4c", 0.0245, 0.25, 0.1353], ["Pd", "8d", 0.1735, 0.0513, 0.591], ["As", "4c", 0.3721, 0.25, 0.8595]], "relaxed_in": "r²SCAN", "starting_structure": "a calculated one from the Alexandria database"}, "values": {"unscreened_plasma_energy_of_free_electrons_eV": 2.57, "least_unscreened_plasma_energy_over_polarisations_eV": 1.88, "polarisation_of_plasmon_and_onset": "along b", "lowest_plasmon_eV": 12.51, "interband_onset_eV": null, "reflectance_percent": {"450 nm": 45, "550 nm": 42, "633 nm": 47, "650 nm": 47}, "permittivity_at_633_nm": {"ε1": 3.8, "ε2": 15}, "interband_ε2": {"0.5 eV": 32, "0.75 eV": 26, "1 eV": 19, "1.25 eV": 14, "1.5 eV": 14, "2 eV": 14, "3 eV": 12, "5 eV": 5.9}, "colour_CIELAB": {"L*": 72, "a*": 5, "b*": -1, "C*": 5}, "sunlight_absorbed_by_an_opaque_piece_percent": 53, "daylight_through_a_10_nm_film_percent": 32, "width_of_hyperbolic_range_eV": 0.0, "absorption_of_a_small_sphere_in_water_um2_per_um3": {"400 to 700 nm": 16, "700 to 1350 nm": 6.5}, "mean_interband_ε2_from_800_to_2500_nm": 20}, "ground_state": {"method": "r²SCAN", "program": "dft", "energy_above_hull_meV_per_atom": 0, "magnetic_order": "none"}, "notes_on_the_results": {"notes": ["The free electrons' plasma energy is 2.57 eV (2.3 along a, 3.3 along b and 1.9 along c). The plasmon is given for light polarised along b, where the crystal conducts best. That polarisation's ε₁ first rises through zero at 1.18 eV, but with an ε₂ of 16 that is too damped to count as a plasmon. The lowest zero that is sharp, or has little loss, is the plasmon at 12.51 eV.", "Up to 8 eV, the mean ε₂ of the transitions between bands has a local peak of 6.1 at 6.6 eV. For light polarised along b, the ε₂ of the transitions between bands is already over 1 at 0.3 eV, the lowest energy that is looked at, so no onset is given. A clear window, in which it stays under 1 just above the plasmon, is looked for only where the plasmon lies under 5 eV.", "At 633 nm, by axis, ε is 11 + 12i along a, 0.31 + 19i along b and −0.41 + 14i along c. Depending on the polarisation, it reflects 41% along a, 52% along b and 49% along c, a contrast of 12 points by the unrounded values.", "The absorption of a small sphere of it in water has no strong, clear peak between 0.5 and 5 eV, but rises to 61 μm² per μm³ by 5 eV. The sphere's plasmon needs ε₁ near −3.5 and a small ε₂.", "From 2.76 eV to 5.48 eV, ε₁ is negative for one polarisation and positive for another, and that is the widest of several such stretches. But to count as hyperbolic it has to be larger in size than ε₂ in both, and no such range is 0.05 eV wide. Within that stretch it comes nearest at 4.38 eV, where ε is 0.88 + 7.5i along a, −1.8 + 4.6i along b and 2.2 + 5.5i along c."]}, "run_times": {"this_property": ["r²SCAN single point with independent-particle optics (16 atoms, 210 k-points, 105-point k-mesh for the optics, 271 bands, k·p interpolation between the k-points): 8.0 min on 4 vCPUs (Intel Xeon)."]}}